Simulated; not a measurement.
{"material": "P2₁/c MoO₂(10-1) on Cmcm Y₃Ge₄(001)", "family": "joints between two conductors", "design": {"substrate": "Y3Ge4", "film": "MoO2", "fit": 1}, "method": "One abrupt interface between two stoichiometric slabs in vacuum, at 0 K, with the film strained to the substrate. Indices are on the axes of each space group's standard setting. Each crystal was relaxed beforehand in r²SCAN+rVV10 in VASP. The learned potential PET-MAD ranked its faces and endings, and with D3 chose the arrangement, and but for magnetic metals and some other magnets set the film's thinning and inner displacements and each slab's far face, which DFT holds as they are. r²SCAN+rVV10 in our DFT code (PAW, 480 eV, dipole correction) relaxed up to 6 Å on each side of the interface, and the same atoms of each slab alone, for up to three pairs of endings. The values are those of the pair with the highest work of separation less the cost of its two cuts, which is the potential's less what the bare slabs gain in DFT.", "check_against_measurements": {"summary": "The works were compared with published values for 30 pairs. The 6 pairs of solid elements, whose values rest on estimated surface energies, were 0.27 J/m² off (root mean square), but the 24 of a metal on a carbide, nitride or boride, mostly measured as liquid drops and then raised by 28% (the median by which the solid metals' calculated surface energies exceed their liquids' measured surface tensions), were 1.3 J/m² too high on average, and their differences hardly beat predicting none (1.15 against 1.26 J/m²). The work functions of 41 faces, nearly all of elements, were 0.31 eV off, and 0.11 eV too low on average. Works between other compounds, and the distance, are unchecked. About a fifth of the library was added after this comparison: most of its magnets, ordered alloys and semimetals, every crystal of over 24 atoms, and those with Pr, Nd or a noble gas.", "properties": {"work of separation": {"bar": "missed, with an error in a change of 1.18 J/m², against a bar of 0.45 and 1.44 for predicting no change", "least_change_taken_as_resolved": "1.45 J/m²"}, "contact potential": {"bar": "missed, with an error in a change of 0.41 eV, against a bar of 0.30 and 0.82 for predicting no change", "least_change_taken_as_resolved": "0.45 eV"}}}, "warnings": ["MoO₂ is taken to have no magnetic order, and so has no spin here, whether or not r²SCAN would give it a moment.", "Nothing tests how far the two crystals would react in time, or whether this interface could be grown. Other faces, endings or oxygen contents can give very different values."], "caution": "Some of these results are doubtful; see the notes after them.", "substrate": {"formula": "Y3Ge4", "space_group": "Cmcm", "lattice_lengths_A": [4.066, 10.633, 14.208], "face": "(001)", "cells_in_the_ending": 1, "outer_planes_before_relaxing": "YGe, YGe at 2.2 Å", "on_the_relaxed_bare_face": "each element's outermost atom lies at a depth of 0.0 Å for Ge and 0.0 Å for Y", "bare_work_function_eV": 2.97}, "film": {"formula": "MoO2", "space_group": "P2_1/c", "lattice_lengths_A": [5.534, 4.865, 5.636], "face": "(10-1)", "cells_in_the_ending": 1, "outer_planes_before_relaxing": "O₂, Mo₂ at 1.1 Å, O₂ at 2.2 Å, O₂ at 2.5 Å (the cut goes through a plane of O₃, and leaves it partly filled, with O₂)", "on_the_relaxed_bare_face": "each element's outermost atom lies at a depth of 0.0 Å for O and 1.2 Å for Mo", "note": "The lattice lengths are the unstrained crystal's, and the bare levels the strained film's.", "bare_work_function_eV": 4.79}, "fit": "3 cells of MoO₂(10-1) on 4 of Y₃Ge₄(001), with [101] along [1-10], in 86.5 Å² and 146 atoms; the film is strained by +4.2% and +2.1% in the plane and −4.3% along its normal", "values": {"work_of_separation_J_per_m2": 2.21, "shortest_distance_across_A": 1.98, "contact_potential_eV": 1.82}, "standard_errors": {}, "definitions": {"work_of_separation_J_per_m2": "The energy to part the interface into two relaxed slabs, with the film still strained.", "shortest_distance_across_A": "The shortest distance between an atom of the substrate and one of the film.", "contact_potential_eV": "The film's work function less the substrate's, on the bare faces that join."}, "search": ["the learned potential PET-MAD, with D3's dispersion, relaxed 48 placings of 3 pairs of endings, and has a work of separation of 1.91 J/m² for this one", "Y₃Ge₄ ends, before relaxing and in one cell of its face, in YGe, YGe at 2.2 Å", "MoO₂ ends, before relaxing and in one cell of its face, in O₂, Mo₂ at 1.1 Å, O₂ at 2.2 Å, O₂ at 2.5 Å (the cut goes through a plane of O₃, and leaves it partly filled, with O₂)"], "other_endings": ["in the same DFT with Y₃Ge₄ ending in YGe, Ge at 1.5 Å, YGe at 3.0 Å, which ranks 0.28 J/m² behind: contact potential +0.75 eV and work of separation 2.01 J/m², with a bare work function of 4.05 eV for Y₃Ge₄ and O–Y nearest across (its joined cell's furthest atom, of Y, moved 2.43 Å; less sure, for a rearranged joined cell)", "in the same DFT with Y₃Ge₄ ending in Ge, YGe at 1.5 Å, which ranks 0.78 J/m² behind: contact potential +0.42 eV and work of separation 1.43 J/m², with a bare work function of 4.38 eV for Y₃Ge₄ and O–Ge nearest across (its joined cell's furthest atom, of Y, moved 1.12 Å)"], "bonding": "shortest distance across 1.98 Å (O–Ge, the film's atom first); contacts within 1.17 times their covalent radii and 0.7 Å of both atoms' shortest: O–Ge 1.2 per nm² at 1.98 Å, O–Y 13.9 per nm² at 2.09–2.51 Å, Mo–Ge 6.9 per nm² at 2.54–2.94 Å", "structure": {"cell_A": [[-2.033, 5.317, 0.0], [-14.232, -5.317, 0.0], [0.0, 0.0, 40.32]], "symbols": "Ge Y Ge Y Ge Ge Y Ge Y Ge Y Ge Ge Y Ge Y Ge Y Ge Ge Y Ge Y Ge Y Ge Ge Y Ge Y Ge Y Ge Ge Y Ge Y Ge Y Ge Ge Y Ge Y Ge Y Ge Ge Y Ge Y Ge Y Ge Ge Y O O Mo Mo O O O O Mo Mo O O O O Mo Mo O O O O Mo Mo O O O O Mo Mo O O O O Mo Mo O O O O Mo Mo O O O O Mo Mo O O O O Mo Mo O O O O Mo Mo O O O O Mo Mo O O O O Mo Mo O O O O Mo Mo O O O O Mo Mo O O O O Mo Mo O O", "substrate_atoms": 56, "positions_from_the_learned_potential_A": [[-12.2, -0.58, 7.41], [-10.17, 1.75, 8.51], [-6.1, -1.26, 8.75], [-8.13, -0.5, 10.77], [-8.13, 2.37, 10.67], [-6.1, -1.28, 12.73], [-10.17, 1.8, 12.9], [-12.2, -0.0, 14.27], [-6.17, -1.82, 15.64], [-10.27, 1.26, 15.99], [-8.15, 0.49, 17.82], [-8.09, -2.38, 17.88], [-9.74, 1.07, 20.33], [-5.62, -1.98, 19.94], [-8.13, -0.58, 7.41], [-6.1, 1.75, 8.51], [-4.07, 4.05, 8.75], [-4.07, -0.5, 10.77], [-4.06, 2.37, 10.67], [-4.07, 4.04, 12.73], [-6.1, 1.8, 12.9], [-8.13, -0.0, 14.27], [-4.05, 3.57, 15.62], [-6.17, 1.24, 15.72], [-4.06, 0.54, 17.56], [-6.1, 2.87, 17.59], [-4.46, 0.69, 20.42], [-4.2, 3.58, 19.6], [-4.07, -0.58, 7.41], [-2.03, 1.75, 8.51], [-14.24, -1.26, 8.75], [-2.03, 4.82, 10.77], [-14.23, -2.95, 10.67], [-14.23, -1.28, 12.73], [-2.03, 1.8, 12.9], [-4.07, -0.0, 14.27], [-14.14, -1.71, 15.72], [-1.99, 1.39, 15.78], [-14.3, -4.68, 17.75], [-1.98, 3.04, 17.82], [-1.93, 1.25, 19.93], [-15.09, -1.3, 20.54], [-2.03, 4.74, 7.41], [-12.2, -3.56, 8.51], [-10.17, -1.26, 8.75], [-12.2, -0.5, 10.77], [-10.16, -2.95, 10.67], [-10.17, -1.28, 12.73], [-12.2, -3.51, 12.9], [0.0, 0.0, 14.27], [-10.18, -1.76, 15.75], [-12.09, -4.01, 16.02], [-12.23, 0.51, 18.64], [-12.18, -2.45, 18.08], [-13.27, -3.58, 20.27], [-9.32, -1.8, 20.64], [-13.18, -0.61, 32.91], [-12.73, -3.36, 32.58], [-13.68, 0.67, 31.61], [-12.8, -1.81, 31.46], [-11.18, -2.82, 30.72], [-12.18, -0.1, 30.55], [-15.09, 0.25, 30.44], [-14.18, -2.32, 30.29], [-9.76, -2.43, 29.31], [-15.6, -1.21, 29.18], [-11.19, -1.31, 28.32], [-12.36, 1.39, 28.16], [-13.15, -3.53, 28.11], [-14.11, -0.76, 27.94], [-12.6, -1.93, 27.04], [-11.8, -4.3, 26.87], [-12.3, -0.15, 26.03], [-11.22, -2.7, 25.84], [-14.04, -2.25, 25.69], [-15.18, 0.34, 25.53], [-10.85, 0.28, 24.78], [-14.59, -3.79, 24.53], [-12.28, 1.34, 23.69], [-11.4, -1.17, 23.57], [-14.45, -0.9, 22.87], [-13.03, -3.4, 23.25], [-13.51, 0.82, 22.33], [-12.62, -1.65, 22.17], [-11.02, -2.75, 21.41], [-13.02, -0.26, 20.66], [-3.69, 2.93, 32.91], [-3.24, 0.18, 32.58], [-4.19, 4.22, 31.61], [-3.32, 1.74, 31.46], [-1.7, 0.72, 30.72], [-2.7, 3.44, 30.55], [-5.6, 3.79, 30.44], [-4.69, 1.23, 30.29], [-14.51, -4.21, 29.31], [-6.11, 2.33, 29.18], [-1.7, 2.24, 28.32], [-2.87, 4.94, 28.16], [-3.67, 0.01, 28.11], [-4.63, 2.79, 27.94], [-3.11, 1.61, 27.04], [-2.31, -0.76, 26.87], [-2.77, 3.39, 25.95], [-1.71, 0.87, 25.83], [-4.6, 1.26, 25.81], [-5.74, 3.92, 25.62], [-15.59, -1.49, 24.66], [-5.11, -0.25, 24.62], [-2.83, 5.01, 23.68], [-1.79, 2.31, 23.41], [-4.83, 2.71, 23.41], [-3.67, 0.26, 23.33], [-4.31, 4.36, 22.54], [-3.32, 2.04, 22.21], [-3.75, -1.15, 21.04], [-2.84, 3.92, 21.31], [-8.44, 1.16, 32.91], [-7.99, -1.59, 32.58], [-8.93, 2.45, 31.61], [-8.06, -0.03, 31.46], [-6.44, -1.05, 30.72], [-7.44, 1.67, 30.55], [-10.34, 2.02, 30.44], [-9.44, -0.55, 30.29], [-5.02, -0.66, 29.31], [-10.85, 0.56, 29.18], [-6.44, 0.46, 28.32], [-7.62, 3.17, 28.16], [-8.41, -1.76, 28.11], [-9.37, 1.02, 27.94], [-7.85, -0.16, 27.04], [-7.05, -2.53, 26.87], [-7.59, 1.62, 26.0], [-6.46, -0.92, 25.87], [-9.3, -0.57, 25.76], [-8.47, -3.13, 25.61], [-6.12, 2.06, 24.77], [-9.91, -2.03, 24.6], [-7.56, 3.25, 23.74], [-6.62, 0.5, 23.6], [-9.5, 0.99, 23.53], [-8.66, -1.67, 23.0], [-8.95, 2.58, 22.46], [-8.09, 0.33, 22.34], [-7.08, -1.05, 21.2], [-7.29, 1.88, 21.46]], "relaxed_positions_A": [[-12.2, -0.58, 7.41], [-10.17, 1.75, 8.51], [-6.1, -1.26, 8.75], [-8.13, -0.5, 10.77], [-8.13, 2.37, 10.67], [-6.1, -1.28, 12.73], [-10.17, 1.8, 12.9], [-12.2, 0.0, 14.27], [-6.15, -1.87, 15.61], [-10.28, 1.23, 15.99], [-8.08, 0.46, 17.75], [-8.06, -2.47, 17.98], [-9.85, 1.18, 20.1], [-5.64, -1.97, 19.89], [-8.13, -0.58, 7.41], [-6.1, 1.75, 8.51], [-4.07, 4.05, 8.75], [-4.07, -0.5, 10.77], [-4.06, 2.37, 10.67], [-4.07, 4.04, 12.73], [-6.1, 1.8, 12.9], [-8.13, 0.0, 14.27], [-4.06, 3.5, 15.57], [-6.14, 1.2, 15.7], [-4.06, 0.47, 17.54], [-6.08, 2.8, 17.6], [-4.55, 0.69, 20.41], [-4.17, 3.52, 19.58], [-4.07, -0.58, 7.41], [-2.03, 1.75, 8.51], [-14.24, -1.26, 8.75], [-2.03, 4.82, 10.77], [-14.23, -2.95, 10.67], [-14.23, -1.28, 12.73], [-2.03, 1.8, 12.9], [-4.07, 0.0, 14.27], [-14.15, -1.73, 15.69], [-2.01, 1.31, 15.73], [-14.3, -4.83, 17.63], [-1.98, 2.91, 17.8], [-1.94, 1.2, 19.83], [-14.99, -1.38, 20.61], [-2.03, 4.74, 7.41], [-12.2, -3.56, 8.51], [-10.17, -1.26, 8.75], [-12.2, -0.5, 10.77], [-10.16, -2.95, 10.67], [-10.17, -1.28, 12.73], [-12.2, -3.51, 12.9], [0.0, 0.0, 14.27], [-10.19, -1.78, 15.74], [-12.07, -4.0, 16.06], [-12.42, 0.6, 18.87], [-12.32, -2.4, 18.12], [-13.38, -3.76, 20.12], [-9.32, -1.66, 20.58], [-13.27, -0.61, 32.87], [-12.82, -3.36, 32.54], [-13.76, 0.68, 31.57], [-12.89, -1.8, 31.42], [-11.27, -2.82, 30.69], [-12.27, -0.1, 30.51], [-15.17, 0.25, 30.41], [-14.27, -2.31, 30.26], [-9.85, -2.43, 29.27], [-15.68, -1.21, 29.14], [-11.27, -1.3, 28.28], [-12.45, 1.4, 28.12], [-13.24, -3.52, 28.07], [-14.2, -0.75, 27.9], [-12.68, -1.93, 27.01], [-11.88, -4.3, 26.83], [-12.39, -0.15, 25.96], [-11.29, -2.68, 25.8], [-14.13, -2.29, 25.69], [-15.28, 0.35, 25.53], [-10.95, 0.29, 24.68], [-14.72, -3.81, 24.56], [-12.34, 1.43, 23.61], [-11.46, -1.18, 23.43], [-14.28, -0.91, 22.95], [-13.2, -3.54, 23.29], [-13.7, 0.98, 22.3], [-12.6, -2.09, 22.13], [-10.94, -2.84, 21.17], [-12.87, -0.35, 20.88], [-3.78, 2.94, 32.87], [-3.33, 0.19, 32.54], [-4.27, 4.23, 31.57], [-3.4, 1.74, 31.42], [-1.78, 0.73, 30.69], [-2.78, 3.45, 30.51], [-5.68, 3.8, 30.41], [-4.78, 1.23, 30.26], [-14.59, -4.2, 29.27], [-6.19, 2.34, 29.14], [-1.78, 2.24, 28.28], [-2.96, 4.95, 28.12], [-3.75, 0.02, 28.07], [-4.71, 2.8, 27.9], [-3.19, 1.62, 27.01], [-2.39, -0.75, 26.83], [-2.85, 3.39, 25.91], [-1.82, 0.86, 25.81], [-4.68, 1.28, 25.76], [-5.84, 3.95, 25.6], [-15.62, -1.48, 24.61], [-5.2, -0.2, 24.58], [-2.88, 4.98, 23.65], [-1.85, 2.33, 23.38], [-4.89, 2.76, 23.39], [-3.75, 0.26, 23.3], [-4.35, 4.38, 22.47], [-3.43, 2.09, 22.21], [-3.76, -1.04, 20.94], [-2.8, 3.87, 21.3], [-8.52, 1.16, 32.87], [-8.07, -1.58, 32.54], [-9.02, 2.45, 31.57], [-8.14, -0.03, 31.42], [-6.52, -1.04, 30.69], [-7.52, 1.68, 30.51], [-10.42, 2.03, 30.41], [-9.52, -0.54, 30.26], [-5.1, -0.65, 29.27], [-10.94, 0.57, 29.14], [-6.52, 0.47, 28.28], [-7.7, 3.17, 28.12], [-8.49, -1.75, 28.07], [-9.45, 1.02, 27.9], [-7.93, -0.16, 27.01], [-7.13, -2.52, 26.83], [-7.66, 1.62, 25.97], [-6.55, -0.9, 25.83], [-9.41, -0.52, 25.7], [-8.55, -3.11, 25.55], [-6.2, 2.09, 24.73], [-9.97, -2.0, 24.53], [-7.62, 3.27, 23.72], [-6.73, 0.52, 23.57], [-9.61, 1.05, 23.38], [-8.68, -1.57, 23.0], [-8.99, 2.69, 22.46], [-8.13, 0.45, 22.26], [-7.04, -0.98, 21.2], [-7.27, 1.99, 21.46]], "largest_force_eV_per_A": 0.059}, "notes_on_the_results": {"warnings": ["The joined cell has rearranged, moving an atom of Ge in Y₃Ge₄ by 1.8 Å and an atom of O in MoO₂ by 2.6 Å, and another search could end elsewhere.", "The crystals have begun to react or mix, and the values include that. These atoms have lost at least half of their shortest bonds to their own crystal, and are bonded to the other: 1 O of MoO₂ (from Mo to Ge)."]}, "run_times": ["structure search with the learned potential PET-MAD and D3 (146 atoms): 438 s on 16 vCPUs (Intel Xeon).", "r²SCAN+rVV10 relaxation of a slab in our DFT code, 7 runs (56 to 146 atoms): 78 to 1,146 s each on 16 vCPUs (AMD EPYC).", "r²SCAN+rVV10 single point of a slab in our DFT code, 7 runs (56 to 146 atoms): 40 to 226 s each on 16 vCPUs (AMD EPYC, Intel Xeon)."]}